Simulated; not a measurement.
{"formula": "Sr3CoTi2O9", "space_group": "P-3m1", "property": "effective masses", "method": {"name": "r²SCAN+U without spin–orbit coupling or phonons, as the bare bands' conductivity masses, averaged over each edge's carriers at 300 K", "program": "The DFT code and BoltzTraP2 26.3.1"}, "notes": ["A carrier's mass is the harmonic mean over directions.", "The distance to the next band is the least at one k-point, among the states within 0.1 eV of the edge.", "The masses are averaged over magnetic domains.", "The moments are held in their order, which a real crystal may have lost at 300 K. Another order, even of nearly the same energy, can halve or double a heavy mass.", "These masses can depend strongly on the U, and with the same U two codes differed by a quarter in one of our tests. Real carriers in such a crystal may hop as small polarons, which are left out.", "The remaining notes are on the crystal's structure and ground state.", "In our tests on oxides, the gap in r²SCAN with a U missed measured ones by 0.5 eV on average, and was about as often too wide as too narrow.", "r²SCAN+U can choose the wrong magnetic order, or give one to a crystal that really has none."], "caution": "Some of these results are doubtful; see the notes after them.", "values": {"electron_mass_mₑ": 3.7, "electron_masses_by_direction_mₑ": {"in the ab plane": 3.6, "along c": 4.0}, "electron_density_of_states_mass_mₑ": 2.7, "effective_density_of_conduction_states_at_300_K_per_cm3": 1.1e+20, "distance_to_the_next_conduction_band_of_its_spin_eV": 0.03, "hole_mass_mₑ": 1.9, "hole_masses_by_direction_mₑ": {"in the ab plane": 1.9, "along c": 1.9}, "hole_density_of_states_mass_mₑ": 4.6, "effective_density_of_valence_states_at_300_K_per_cm3": 2.4e+20, "distance_to_the_next_valence_band_of_its_spin_eV": 0.0}, "structure": {"cell": {"a": 5.451, "c": 6.68}, "sites": [["Sr", "1a", 0, 0, 0], ["Sr", "2d", "1/3", "2/3", 0.3374], ["Co", "1b", 0, 0, 0.5], ["Ti", "2d", "1/3", "2/3", 0.829], ["O", "3e", 0.5, 0, 0], ["O", "6i", 0.1631, 0.8369, 0.6624]], "relaxed_in": "r²SCAN+U (U = 2.3 eV on Co and 1.4 eV on Ti)", "starting_structure": "a calculated one from the Alexandria database"}, "ground_state": {"method": "r²SCAN+U", "program": "dft", "energy_above_hull_meV_per_atom": 24, "magnetic_order": "antiferromagnetic"}, "notes_on_the_results": {"notes": ["The gap of these bands, 1.18 eV, is well under HSE06's, 2.13, but HSE06 can overstate the gaps of such compounds, so either may be the nearer.", "The magnetic cell is twice as large as the crystal's primitive cell. That folds the bands, so the next band can be the same one, brought from another wavevector."], "on_the_method": {"known_error": "We have no test on magnets or on bands as narrow as its electrons', whose masses depend strongly on the functional and the U, and whose real carriers often hop as small polarons."}}, "run_times": {"this_property": ["r²SCAN+U single point with band energies, 5 runs (30 atoms, 128 k-points, spin-polarised): from 97 s (bands at 101 k-points) to 2.3 min (bands at 320 k-points) on 16 vCPUs (AMD EPYC), summing to 9.2 min.", "BoltzTraP2, band interpolation and Boltzmann transport (30 atoms, 18 bands, 639 irreducible k-points): 14 s on 4 vCPUs (AMD EPYC).", "Together these used 2.5 vCPU-hours."]}}